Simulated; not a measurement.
{"formula": "BaBiO3", "space_group": "C2/m", "property": "band gap", "method": {"name": "HSE06, without phonons or spin–orbit coupling, but for the values that name the coupling", "program": "dft", "known_error": "In our tests HSE06 closed several narrow gaps, of up to 0.3 eV, and an optical one of 0.75 eV. A zero can also be false where the real crystal has a lower symmetry."}, "notes": ["The calculation keeps the crystal's symmetry, so it could miss a gap that needs orbitals or charges to order, or atoms to pair.", "The remaining notes are on the crystal's structure and ground state.", "A crystal with this formula and space group has been made, but this one began from another, predicted structure, and needn't have the same arrangement of atoms."], "caution": "The crystal's structure or ground state is in some doubt; see the notes after the results.", "structure": {"cell": {"a": 26.135, "b": 4.363, "c": 6.095, "beta": 102.37}, "sites": [["Ba", "4i", 0.3193, 0, 0.0314], ["Ba", "4i", 0.4378, 0, 0.6929], ["Bi", "4i", 0.0598, 0, 0.8033], ["Bi", "4i", 0.1853, 0, 0.4838], ["O", "2a", 0, 0, 0], ["O", "2c", 0, 0, 0.5], ["O", "4i", 0.1101, 0, 0.5689], ["O", "4i", 0.1179, 0, 0.0906], ["O", "4i", 0.2217, 0, 0.82], ["O", "4i", 0.3241, 0, 0.5575], ["O", "4i", 0.4444, 0, 0.2055]], "relaxed_in": "r²SCAN", "starting_structure": "a calculated one from the Open Quantum Materials Database"}, "values": {"band_gap_eV": 0.0, "band_gap_with_spin_orbit_eV": 0.0}, "ground_state": {"method": "r²SCAN", "program": "dft", "energy_above_hull_meV_per_atom": 45, "band_gap_eV": 0.0, "band_gap_with_spin_orbit_eV": 0.0, "magnetic_order": "none"}, "notes_on_the_results": {"notes": ["When HSE06 is made self-consistent with spin–orbit coupling, there is still no gap.", "The remaining notes are on the crystal's structure and ground state.", "The crystal lies 45 meV per atom above another structure of this formula, a measured one (COD 2100570) in space group C2/m too but with its atoms arranged differently.", "By the formula's charges, its Bi has a partly filled s shell, so in the real crystal those ions may split into two valences and open a gap. In our tests BaBiO₃, SrBiO₃ and BiO₂ were metals with one Bi site, but had gaps in lower forms with two."]}, "run_times": {"this_property": ["HSE06 single point with band energies (20 atoms, 60 k-points, bands at 3 k-points): 53 s on 16 vCPUs (Intel Xeon).", "r²SCAN+SOC single point with band energies (20 atoms, 80 k-points, with a search for the band edges over many further k-points): 1.9 min on 16 vCPUs (AMD EPYC).", "HSE06+SOC single point with band energies (20 atoms, 60 k-points, bands at 2 k-points): 6.9 min on 16 vCPUs (AMD EPYC).", "Together these used 2.6 vCPU-hours."]}}